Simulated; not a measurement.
{"series": "Core levels of the products of the adsorption of the monoaminosilanes on bare AlN(10-10)", "what_changes": "the amino group", "about": "These values are gathered from the members' own records, and the series may have further members that aren't given here. A pair of members is compared in the methods that have both. The methods disagree on it if two put it in opposite orders, each by more than any stated margin, and it's otherwise too close to tell if one is within that margin. Signs are counted likewise. A percentage is null where the mean size is within the margin. Agreement between methods doesn't show that they're right.", "quantities": [{"quantity": "Si 2p3/2 binding energy from the clean face's vacuum level, in eV", "methods_and_checks": ["Plane-wave PAW DFT in VASP 6.6.1, as the difference of total energies with and without a core hole, corrected on a surface for the hole's periodic images. Each functional takes the same structure, which r²SCAN+rVV10 in our DFT code relaxed, mostly from a learned potential's proposal. Each element's binding energies are tied to one measured line, so the functionals' agreement on their size shows little, and it's their changes between members that test them. The runs have a frozen core, and on our test molecules r²SCAN's 2p shifts of Al, Si, P and S were on average 6 to 7% larger than all-electron PySCF's, by up to 0.6 eV, and some metals' were off by as large a share or more. A small shift whose initial- and final-state parts nearly cancel can be off by a larger one. A member with unlike atoms of an element gives the sort that its note names. Unless the quantity names an element, that atom can be of another element from one member to the next, as the one that binds comes first. Outside metals each face has its own zero, its vacuum level, so a change of binding energy between faces includes that of their potentials, and spectra wouldn't show it as it stands. Members can differ in their site and coverage, and their own records have the known errors."], "members": [{"member": "SiH3(NMe2)", "note": "2p3/2 of Si in C2H8NSi, bonded to 2 H and N, and to N of the surface; its sort is unchecked against measurements", "r²SCAN": 106.37, "HSE06": 106.4, "PBEsol": 106.3}, {"member": "SiH3(NiPr2)", "note": "2p3/2 of Si in C6H16NSi, bonded to 2 H and N, and to N of the surface; its sort is unchecked against measurements", "r²SCAN": 106.47, "HSE06": 106.49, "PBEsol": 106.39}, {"member": "SiH3(NSi2H6)", "note": "2p3/2 of Si in H7NSi3, bonded to 2 H and N, and to N of the surface; its sort is unchecked against measurements", "r²SCAN": 106.58, "HSE06": 106.61, "PBEsol": 106.48}], "agreement": {"margin": 0.1, "all methods": {"on_each_member's_sign": {"agree": 3, "disagree": 0}, "on_each_pair's_order": {"agree": 1, "disagree": 0, "too_close_to_tell": 2}}, "HSE06 against r²SCAN": {"on_each_member's_sign": {"agree": 3, "disagree": 0}, "on_each_pair's_order": {"agree": 2, "disagree": 0, "too_close_to_tell": 1}, "mean_difference": 0.0267, "mean_absolute_difference_as_percent_of_the_mean_size": 0.0, "mean_absolute_difference_in_changes_between_members_as_percent_of_their_mean_size": 4.8}, "PBEsol against r²SCAN": {"on_each_member's_sign": {"agree": 3, "disagree": 0}, "on_each_pair's_order": {"agree": 1, "disagree": 0, "too_close_to_tell": 2}, "mean_difference": -0.0833, "mean_absolute_difference_as_percent_of_the_mean_size": 0.1, "mean_absolute_difference_in_changes_between_members_as_percent_of_their_mean_size": 14.3}}}, {"quantity": "shift of the named atom's line from the free molecule's, in eV", "methods_and_checks": ["Plane-wave PAW DFT in VASP 6.6.1, as the difference of total energies with and without a core hole, corrected on a surface for the hole's periodic images. Each functional takes the same structure, which r²SCAN+rVV10 in our DFT code relaxed, mostly from a learned potential's proposal. Each element's binding energies are tied to one measured line, so the functionals' agreement on their size shows little, and it's their changes between members that test them. The runs have a frozen core, and on our test molecules r²SCAN's 2p shifts of Al, Si, P and S were on average 6 to 7% larger than all-electron PySCF's, by up to 0.6 eV, and some metals' were off by as large a share or more. A small shift whose initial- and final-state parts nearly cancel can be off by a larger one. A member with unlike atoms of an element gives the sort that its note names. Unless the quantity names an element, that atom can be of another element from one member to the next, as the one that binds comes first. Outside metals each face has its own zero, its vacuum level, so a change of binding energy between faces includes that of their potentials, and spectra wouldn't show it as it stands. Members can differ in their site and coverage, and their own records have the known errors."], "members": [{"member": "SiH3(NMe2)", "note": "2p3/2 of Si in C2H8NSi, bonded to 2 H and N, and to N of the surface; counted from free SiH3(NMe2)'s Si bonded to 3 H and N; its sort is unchecked against measurements", "r²SCAN": -0.33, "HSE06": -0.33, "PBEsol": -0.38}, {"member": "SiH3(NiPr2)", "note": "2p3/2 of Si in C6H16NSi, bonded to 2 H and N, and to N of the surface; counted from free SiH3(NiPr2)'s Si bonded to 3 H and N; its sort is unchecked against measurements", "r²SCAN": 0.06, "HSE06": 0.05, "PBEsol": 0.01}, {"member": "SiH3(NSi2H6)", "note": "2p3/2 of Si in H7NSi3, bonded to 2 H and N, and to N of the surface; counted from free SiH3(NSi2H6)'s Si bonded to 3 H and N; its sort is unchecked against measurements", "r²SCAN": -0.58, "HSE06": -0.54, "PBEsol": -0.63}], "agreement": {"margin": 0.1, "all methods": {"on_each_member's_sign": {"agree": 2, "disagree": 0, "too_close_to_tell": 1}, "on_each_pair's_order": {"agree": 3, "disagree": 0}}, "HSE06 against r²SCAN": {"on_each_member's_sign": {"agree": 2, "disagree": 0, "too_close_to_tell": 1}, "on_each_pair's_order": {"agree": 3, "disagree": 0}, "mean_difference": 0.01, "mean_absolute_difference_as_percent_of_the_mean_size": 5.2, "mean_absolute_difference_in_changes_between_members_as_percent_of_their_mean_size": 7.8}, "PBEsol against r²SCAN": {"on_each_member's_sign": {"agree": 2, "disagree": 0, "too_close_to_tell": 1}, "on_each_pair's_order": {"agree": 3, "disagree": 0}, "mean_difference": -0.05, "mean_absolute_difference_as_percent_of_the_mean_size": 15.5, "mean_absolute_difference_in_changes_between_members_as_percent_of_their_mean_size": 0.0}}}, {"quantity": "N 1s binding energy from the clean face's vacuum level, in eV", "methods_and_checks": ["Plane-wave PAW DFT in VASP 6.6.1, as the difference of total energies with and without a core hole, corrected on a surface for the hole's periodic images. Each functional takes the same structure, which r²SCAN+rVV10 in our DFT code relaxed, mostly from a learned potential's proposal. Each element's binding energies are tied to one measured line, so the functionals' agreement on their size shows little, and it's their changes between members that test them. The runs have a frozen core, and on our test molecules r²SCAN's 2p shifts of Al, Si, P and S were on average 6 to 7% larger than all-electron PySCF's, by up to 0.6 eV, and some metals' were off by as large a share or more. A small shift whose initial- and final-state parts nearly cancel can be off by a larger one. A member with unlike atoms of an element gives the sort that its note names. Unless the quantity names an element, that atom can be of another element from one member to the next, as the one that binds comes first. Outside metals each face has its own zero, its vacuum level, so a change of binding energy between faces includes that of their potentials, and spectra wouldn't show it as it stands. Members can differ in their site and coverage, and their own records have the known errors."], "members": [{"member": "SiH3(NMe2)", "note": "1s of N in C2H8NSi, bonded to 2 C and Si, and to Al of the surface; its sort is unchecked against measurements", "r²SCAN": 404.83, "HSE06": 404.88, "PBEsol": 404.94}, {"member": "SiH3(NiPr2)", "note": "1s of N in C6H16NSi, bonded to 2 C and Si, and to Al of the surface; its sort is unchecked against measurements", "r²SCAN": 404.6, "HSE06": 404.66, "PBEsol": 404.71}, {"member": "SiH3(NSi2H6)", "note": "1s of N in H7NSi3, bonded to 3 Si; its sort is unchecked against measurements", "r²SCAN": 403.01, "HSE06": 403.03, "PBEsol": 403.13}], "agreement": {"margin": 0.1, "all methods": {"on_each_member's_sign": {"agree": 3, "disagree": 0}, "on_each_pair's_order": {"agree": 3, "disagree": 0}}, "HSE06 against r²SCAN": {"on_each_member's_sign": {"agree": 3, "disagree": 0}, "on_each_pair's_order": {"agree": 3, "disagree": 0}, "mean_difference": 0.0433, "mean_absolute_difference_as_percent_of_the_mean_size": 0.0, "mean_absolute_difference_in_changes_between_members_as_percent_of_their_mean_size": 2.2}, "PBEsol against r²SCAN": {"on_each_member's_sign": {"agree": 3, "disagree": 0}, "on_each_pair's_order": {"agree": 3, "disagree": 0}, "mean_difference": 0.113, "mean_absolute_difference_as_percent_of_the_mean_size": 0.0, "mean_absolute_difference_in_changes_between_members_as_percent_of_their_mean_size": 0.5}}}, {"quantity": "C 1s binding energy from the clean face's vacuum level, in eV", "methods_and_checks": ["Plane-wave PAW DFT in VASP 6.6.1, as the difference of total energies with and without a core hole, corrected on a surface for the hole's periodic images. Each functional takes the same structure, which r²SCAN+rVV10 in our DFT code relaxed, mostly from a learned potential's proposal. Each element's binding energies are tied to one measured line, so the functionals' agreement on their size shows little, and it's their changes between members that test them. The runs have a frozen core, and on our test molecules r²SCAN's 2p shifts of Al, Si, P and S were on average 6 to 7% larger than all-electron PySCF's, by up to 0.6 eV, and some metals' were off by as large a share or more. A small shift whose initial- and final-state parts nearly cancel can be off by a larger one. A member with unlike atoms of an element gives the sort that its note names. Unless the quantity names an element, that atom can be of another element from one member to the next, as the one that binds comes first. Outside metals each face has its own zero, its vacuum level, so a change of binding energy between faces includes that of their potentials, and spectra wouldn't show it as it stands. Members can differ in their site and coverage, and their own records have the known errors."], "members": [{"member": "SiH3(NMe2)", "note": "1s of C in C2H8NSi, bonded to 3 H and N; its sort is unchecked against measurements", "r²SCAN": 291.26, "HSE06": 291.28, "PBEsol": 291.18}, {"member": "SiH3(NiPr2)", "note": "1s of C in C6H16NSi, bonded to H, 2 C and N; its sort is unchecked against measurements", "r²SCAN": 291.63, "HSE06": 291.67, "PBEsol": 291.65}], "agreement": {"margin": 0.1, "all methods": {"on_each_member's_sign": {"agree": 2, "disagree": 0}, "on_each_pair's_order": {"agree": 1, "disagree": 0}}, "HSE06 against r²SCAN": {"on_each_member's_sign": {"agree": 2, "disagree": 0}, "on_each_pair's_order": {"agree": 1, "disagree": 0}, "mean_difference": 0.03, "mean_absolute_difference_as_percent_of_the_mean_size": 0.0, "mean_absolute_difference_in_changes_between_members_as_percent_of_their_mean_size": 5.4}, "PBEsol against r²SCAN": {"on_each_member's_sign": {"agree": 2, "disagree": 0}, "on_each_pair's_order": {"agree": 1, "disagree": 0}, "mean_difference": -0.03, "mean_absolute_difference_as_percent_of_the_mean_size": 0.0, "mean_absolute_difference_in_changes_between_members_as_percent_of_their_mean_size": 27.0}}}, {"quantity": "shift from the substrate's own line, of a surface atom that the species has changed, in eV", "methods_and_checks": ["Plane-wave PAW DFT in VASP 6.6.1, as the difference of total energies with and without a core hole, corrected on a surface for the hole's periodic images. Each functional takes the same structure, which r²SCAN+rVV10 in our DFT code relaxed, mostly from a learned potential's proposal. Each element's binding energies are tied to one measured line, so the functionals' agreement on their size shows little, and it's their changes between members that test them. The runs have a frozen core, and on our test molecules r²SCAN's 2p shifts of Al, Si, P and S were on average 6 to 7% larger than all-electron PySCF's, by up to 0.6 eV, and some metals' were off by as large a share or more. A small shift whose initial- and final-state parts nearly cancel can be off by a larger one. A member with unlike atoms of an element gives the sort that its note names. Unless the quantity names an element, that atom can be of another element from one member to the next, as the one that binds comes first. Outside metals each face has its own zero, its vacuum level, so a change of binding energy between faces includes that of their potentials, and spectra wouldn't show it as it stands. Members can differ in their site and coverage, and their own records have the known errors."], "members": [{"member": "SiH3(NMe2)", "note": "2p3/2 of surface Al bonded to 3 N, and to N of the species; its sort is unchecked against measurements", "r²SCAN": 0.24, "HSE06": 0.27, "PBEsol": 0.22}, {"member": "SiH3(NiPr2)", "note": "2p3/2 of surface Al bonded to 3 N, and to N of the species; its sort is unchecked against measurements", "r²SCAN": 0.36, "HSE06": 0.39, "PBEsol": 0.34}, {"member": "SiH3(NSi2H6)", "note": "1s of surface N bonded to 3 Al, and to Si of the species; its sort is unchecked against measurements", "r²SCAN": 1.06, "HSE06": 1.07, "PBEsol": 0.98}], "agreement": {"margin": 0.1, "all methods": {"on_each_member's_sign": {"agree": 3, "disagree": 0}, "on_each_pair's_order": {"agree": 3, "disagree": 0}}, "HSE06 against r²SCAN": {"on_each_member's_sign": {"agree": 3, "disagree": 0}, "on_each_pair's_order": {"agree": 3, "disagree": 0}, "mean_difference": 0.0233, "mean_absolute_difference_as_percent_of_the_mean_size": 4.2, "mean_absolute_difference_in_changes_between_members_as_percent_of_their_mean_size": 2.4}, "PBEsol against r²SCAN": {"on_each_member's_sign": {"agree": 3, "disagree": 0}, "on_each_pair's_order": {"agree": 3, "disagree": 0}, "mean_difference": -0.04, "mean_absolute_difference_as_percent_of_the_mean_size": 7.2, "mean_absolute_difference_in_changes_between_members_as_percent_of_their_mean_size": 7.3}}}]}